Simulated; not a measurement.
{"material": "amorphous Si₈₅Ca₁₅ oxide", "family": "silicate glasses and oxynitrides", "design": {"base": "Si", "second": "Ca", "second_percent": 15, "third": null, "third_percent": 0, "fourth": null, "fourth_percent": 0, "nitrogen": 0}, "nominal_atomic_percent": {"Ca": 5.26, "O": 64.91, "Si": 29.82}, "method": "One cell of this glass, which learned potentials quenched from the melt and DFT then relaxed. One cell's values scatter about the glass's. Springs kept the hot anions from pairing. So fast a quench leaves more disorder than a real glass has, and the composition may really crystallise or unmix. VASP then calculated the cells in r²SCAN+rVV10 at one k-point, without spin. A cell counts as relaxed if no force is over 0.15 eV/Å. A learned potential proposes how the ions follow a strain or a field, and directions in which it slides are pinned. That can leave one cell's modulus a fifth too high. The moduli are Voigt's averages, an upper bound. Neighbours are counted within 1.32 times the cation's usual distance to its three nearest anions, and their means are over the cations. The mean bond length averages each kind of bond's median. The formation energy is from the elements' crystals and molecules, whose runs had their own cutoff and k-meshes, with no correction. The electrons' responses are plain r²SCAN's. The spectrum is of independent electrons on a finer mesh, with the empty bands raised by HSE06's shift. Tauc's line is fitted where α is 30,000 to 200,000 per cm, and no gap is given where it ends well below the cells' lowest transitions. The index is at 633 nm, from ε∞ in a finite field, with that spectrum's dispersion.", "check_against_measurements": {"summary": "Against measurements on dense films and bulk glasses of oxides and oxynitrides, this method's mean error, and its root-mean-square error in a change, were: density 1% low and 5% (45 cases); Young's modulus 18% low and 21% (29 cases); index 1% high and 3% (34 cases); dielectric constant κ 3% low and 37% (76 cases); Tauc gap 13% low and 23% (31 cases, and 1 with no value). Over amorphous materials of all sorts, they were 1% high and 2% for 50 bond lengths, and 1% high and 13% for 53 coordination numbers. No formation energy or thermal conductivity was compared.", "properties": {"density": {"bar": "met", "least_change_taken_as_resolved": "12%"}, "Young's modulus": {"bar": "missed, with an error in a change of 21% (23% among films), against a bar of 11% and 64% for predicting no change", "least_change_taken_as_resolved": "26%"}, "refractive index": {"bar": "missed, with an error in a change of 4.1% among films, against a bar of 3.5% and 19% for predicting no change", "least_change_taken_as_resolved": "7%"}, "dielectric constant κ": {"bar": "missed, with an error in a change of 37% (45% among films), against a bar of 15% and 90% for predicting no change", "least_change_taken_as_resolved": "45%"}, "Tauc gap": {"bar": "missed, with an error in a change of 23%, against a bar of 9% and 39% for predicting no change", "least_change_taken_as_resolved": "26%"}, "mean bond length": {"bar": "missed, with an error in a change of 2.7% among films, against a bar of 2% and 22% for predicting no change", "least_change_taken_as_resolved": "4%"}, "mean coordination number": {"bar": "missed, with an error in a change of 13% (15% among films), against a bar of 10% and 69% for predicting no change", "least_change_taken_as_resolved": "17%"}}}, "atoms_in_the_cell": {"Ca": 6, "O": 66, "Si": 30}, "density_g_per_cm3": 2.555, "youngs_modulus_gpa": 73.171, "mean_coordination": 4.361, "mean_bond_length_angstrom": 1.808, "formation_energy_ev_per_atom": -3.035, "bulk_modulus_gpa": 51.272, "shear_modulus_gpa": 28.987, "failures": [], "structure_from_the_learned_potential": {"cubic_cell_side_angstrom": 11.173, "positions_angstrom": {"Ca": [[3.917, 1.475, 0.977], [0.931, 4.538, 8.54], [6.906, 1.641, 2.093], [3.6, 5.325, 1.709], [5.904, 8.602, 1.399], [9.595, 6.306, 10.784]], "O": [[3.391, 1.723, 5.15], [5.478, 10.372, 5.162], [2.311, 6.5, 11.087], [9.604, 0.708, 11.154], [8.394, 11.048, 6.692], [2.832, 3.556, 6.858], [2.728, 10.906, 1.499], [1.816, 6.752, 8.428], [2.449, 2.698, 2.904], [6.977, 8.843, 3.683], [7.841, 4.295, 7.416], [0.094, 7.157, 1.322], [3.928, 4.21, 4.566], [4.953, 2.336, 2.93], [4.716, 6.044, 10.366], [3.596, 8.07, 9.516], [0.145, 2.393, 10.011], [4.257, 10.175, 8.184], [2.57, 8.209, 1.751], [7.623, 10.3, 0.572], [0.142, 3.384, 4.163], [9.042, 8.154, 5.083], [5.483, 3.458, 6.527], [4.462, 5.818, 6.706], [5.683, 9.465, 10.271], [7.401, 4.516, 1.715], [9.414, 5.882, 5.982], [6.978, 1.861, 7.819], [4.19, 8.14, 5.762], [6.637, 7.102, 5.704], [9.815, 9.254, 10.918], [10.186, 10.669, 4.702], [0.406, 1.043, 3.13], [5.66, 7.922, 7.956], [10.509, 3.796, 6.791], [3.639, 9.436, 3.55], [5.752, 3.858, 9.095], [9.442, 1.37, 8.566], [0.156, 10.923, 9.491], [10.985, 6.758, 3.984], [5.856, 10.787, 2.479], [9.365, 3.694, 0.21], [7.735, 7.047, 0.862], [7.802, 6.394, 3.465], [3.159, 4.851, 9.147], [1.542, 5.345, 2.532], [0.434, 2.924, 1.382], [1.73, 9.401, 7.851], [2.914, 10.377, 5.854], [9.894, 5.514, 8.607], [7.689, 0.271, 4.207], [4.167, 3.593, 0.134], [10.851, 8.308, 8.822], [2.64, 0.937, 7.676], [1.204, 8.903, 10.855], [0.358, 4.885, 10.652], [9.971, 5.112, 2.206], [9.808, 10.418, 2.153], [0.99, 9.699, 3.193], [8.868, 2.542, 2.576], [0.873, 1.888, 6.142], [9.446, 1.891, 5.42], [0.267, 7.611, 6.389], [7.497, 10.88, 9.162], [5.876, 0.934, 11.062], [5.511, 6.463, 2.142]], "Si": [[8.06, 0.708, 8.036], [7.077, 6.105, 1.995], [0.932, 7.973, 7.815], [10.428, 1.06, 9.797], [9.336, 4.907, 7.264], [4.168, 4.319, 6.176], [10.796, 2.753, 5.569], [6.613, 10.829, 10.523], [0.123, 6.008, 2.579], [2.848, 10.501, 7.458], [10.268, 7.114, 5.364], [1.507, 7.666, 0.678], [10.954, 10.752, 3.274], [4.546, 4.448, 10.024], [4.061, 9.59, 5.066], [4.844, 8.886, 8.98], [0.819, 2.581, 2.896], [9.231, 10.449, 0.666], [8.94, 0.366, 5.245], [5.271, 7.23, 6.529], [3.152, 6.493, 9.669], [2.453, 1.991, 6.442], [11.134, 9.394, 9.983], [6.471, 10.397, 3.874], [2.463, 9.698, 2.457], [3.761, 2.703, 3.887], [10.989, 3.522, 0.021], [6.537, 3.404, 7.753], [7.626, 7.587, 4.51], [8.924, 3.906, 1.812]]}}, "structure_relaxed_by_dft": {"cubic_cell_side_angstrom": 11.161, "positions_angstrom": {"Ca": [[3.921, 1.46, 0.968], [0.926, 4.535, 8.526], [6.904, 1.652, 2.085], [3.591, 5.289, 1.725], [5.874, 8.585, 1.401], [9.563, 6.328, 10.747]], "O": [[3.39, 1.723, 5.143], [5.474, 10.388, 5.157], [2.319, 6.472, 11.081], [9.589, 0.706, 11.145], [8.385, 11.011, 6.681], [2.813, 3.562, 6.841], [2.717, 10.887, 1.472], [1.818, 6.732, 8.419], [2.444, 2.699, 2.895], [6.948, 8.828, 3.681], [7.83, 4.269, 7.386], [0.099, 7.155, 1.322], [3.917, 4.212, 4.554], [4.95, 2.332, 2.923], [4.726, 6.035, 10.338], [3.584, 8.053, 9.504], [0.139, 2.402, 9.991], [4.248, 10.175, 8.19], [2.586, 8.191, 1.752], [7.618, 10.268, 0.576], [0.134, 3.39, 4.152], [9.024, 8.151, 5.08], [5.462, 3.452, 6.515], [4.448, 5.822, 6.703], [5.664, 9.456, 10.279], [7.384, 4.506, 1.712], [9.399, 5.872, 5.965], [6.957, 1.834, 7.797], [4.19, 8.152, 5.761], [6.626, 7.091, 5.705], [9.815, 9.242, 10.912], [10.193, 10.651, 4.709], [0.404, 1.045, 3.116], [5.661, 7.924, 7.956], [10.496, 3.79, 6.782], [3.646, 9.451, 3.543], [5.758, 3.844, 9.084], [9.427, 1.358, 8.553], [0.168, 10.914, 9.489], [10.965, 6.761, 3.97], [5.846, 10.781, 2.464], [9.344, 3.691, 0.198], [7.719, 7.046, 0.871], [7.778, 6.377, 3.468], [3.155, 4.821, 9.151], [1.529, 5.325, 2.533], [0.433, 2.93, 1.367], [1.729, 9.387, 7.843], [2.903, 10.382, 5.85], [9.872, 5.511, 8.593], [7.695, 0.262, 4.188], [4.182, 3.588, 0.154], [10.842, 8.292, 8.818], [2.63, 0.948, 7.676], [1.221, 8.885, 10.841], [0.345, 4.906, 10.635], [9.949, 5.114, 2.193], [9.802, 10.395, 2.162], [1.001, 9.683, 3.189], [8.869, 2.536, 2.569], [0.867, 1.875, 6.117], [9.427, 1.886, 5.409], [0.267, 7.596, 6.38], [7.492, 10.846, 9.156], [5.891, 0.942, 11.055], [5.49, 6.449, 2.137]], "Si": [[8.046, 0.688, 8.023], [7.059, 6.093, 1.997], [0.934, 7.958, 7.806], [10.415, 1.061, 9.785], [9.318, 4.897, 7.249], [4.153, 4.325, 6.168], [10.777, 2.748, 5.559], [6.612, 10.81, 10.518], [0.114, 6.005, 2.57], [2.839, 10.498, 7.456], [10.252, 7.109, 5.355], [1.521, 7.644, 0.678], [10.952, 10.736, 3.276], [4.554, 4.432, 10.016], [4.057, 9.602, 5.064], [4.831, 8.879, 8.981], [0.812, 2.587, 2.884], [9.224, 10.434, 0.676], [8.936, 0.355, 5.239], [5.262, 7.232, 6.531], [3.152, 6.47, 9.656], [2.444, 1.992, 6.433], [11.134, 9.381, 9.975], [6.462, 10.391, 3.863], [2.47, 9.685, 2.447], [3.755, 2.701, 3.88], [10.972, 3.533, 0.011], [6.525, 3.382, 7.734], [7.608, 7.577, 4.508], [8.911, 3.902, 1.801]]}}, "run_times": ["melt and quench on the learned potential PET-MAD-S 1.6 (with VASP's single points, to correct its pressure), 6 runs (100 to 102 atoms): 6,552 to 7,205 s each on 4 vCPUs (AMD EPYC).", "r²SCAN+rVV10 relaxation in VASP, 6 runs (100 to 102 atoms): 308 to 708 s each on 16 vCPUs (AMD EPYC, Intel Xeon).", "r²SCAN response to a field in VASP, 4 runs (100 to 102 atoms): 1,698 to 2,013 s each on 16 vCPUs (AMD EPYC).", "r²SCAN response to a field in VASP (again, by damped steps, as the Born charges had missed their sum rule), 2 runs (100 atoms): 1,544 to 1,910 s each on 16 vCPUs (AMD EPYC).", "r²SCAN+rVV10 force constants in VASP, 4 runs (100 to 102 atoms): 508 to 646 s each on 16 vCPUs (AMD EPYC).", "r²SCAN+rVV10 elastic constants in VASP, with no result: 2,038 s on 16 vCPUs (AMD EPYC).", "HSE06 levels in VASP, 4 runs (100 to 102 atoms): 149 to 241 s each on 16 vCPUs (AMD EPYC).", "r²SCAN optical spectrum in VASP, 4 runs (100 to 102 atoms): 466 to 881 s each on 16 vCPUs (AMD EPYC).", "r²SCAN+rVV10 elastic constants in VASP, 5 runs (100 to 102 atoms): 724 to 1,412 s each on 16 vCPUs (AMD EPYC, Intel Xeon)."]}